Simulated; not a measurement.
{"formula": "NpTe", "space_group": "Fm-3m", "property": "Mössbauer parameters", "of": {"nucleus": "237Np"}, "method": {"name": "r²SCAN+rVV10", "program": "dft", "known_error": "In our tests its isomer shifts missed 6 measured ones by 6 mm/s on average, of a range of 92."}, "notes": ["The parameters are for atoms at rest. They are calculated with harder PAW data than usual. Velocities are for the γ ray of 59.54 keV. The coupling is eQVzz, for the ground level's tabulated quadrupole moment Q of +3886 mb (Stone, IAEA, INDC(NDS)-0833, 2021).", "The isomer shift is against NpAl₂, from the density at the nucleus by a straight line that is fitted to the measured shifts of 6 sites. So few sites, of which only one is in a metal, make the known error itself unsure. The one of Np(VI) was missed by 16 mm/s when it was left out of the fit. We haven't compared this nucleus's calculated couplings with measured ones.", "Spin–orbit coupling is left out, which can move the gradients at and beside Np and Te. In our tests it moved some heavy elements' by next to nothing, and Bi's in Bi₂Se₃ by over half.", "The gradients are those of the magnetic state, whose order, uneven filling of the orbitals or slight distortion can give a site a gradient or an asymmetry that the structure's symmetry forbids.", "The remaining notes are on the crystal's structure and ground state.", "A partly filled 5f shell has several states in r²SCAN, and a calculation can end in one that is up to 0.1 eV per atom above the lowest, with another gap and another ranking of the magnetic orders. In our tests, r²SCAN's volumes for metals with moments on uranium, plutonium or americium ran from 6% too small to 15% too large.", "The ground state's moments on neptunium are the spins alone, without the orbital moments that spin–orbit coupling brings. The real moments on neptunium, and their order, may be quite different, and in many such metals they vanish.", "DFT can miss strong correlation in the 5f bands of neptunium, so the real states at the Fermi level may be quite different.", "r²SCAN+rVV10 can give a metal moments that are too large, or that the real one lacks, and can choose the wrong order."], "caution": "The crystal's structure or ground state is in some doubt; see the notes after the results.", "structure": {"cell": {"a": 6.271}, "sites": [["Np", "4a", 0, 0, 0], ["Te", "4b", 0.5, 0.5, 0.5]], "relaxed_in": "r²SCAN+rVV10", "starting_structure": "a calculated one from the Materials Project"}, "values": {"sites": {"Np": {"isomer_shift_mm_per_s": 31, "quadrupole_coupling_mm_per_s": null}}}, "ground_state": {"method": "r²SCAN+rVV10", "program": "dft", "energy_above_hull_meV_per_atom": 0, "magnetic_order": "antiferromagnetic", "kind_of_order_is_decided_in_this_method": false}, "notes_on_the_results": {"notes": ["At Np the calculation gives a quadrupole coupling eQVzz of −4.59 mm/s, from Vzz = −2.35 along ⟨111⟩ and η = 0, with Vzz in 10²¹ V/m².", "No quadrupole coupling is given as a value, since the f shell may be partly filled, and this calculation can't be relied on for which of its orbitals are filled.", "No hyperfine field is given, since at Np it usually comes mostly from the 5f electrons' orbital moment, which needs spin–orbit coupling.", "The structure's symmetry would allow no gradient at Np, but the magnetic order, or a distortion too slight to be shown, breaks that symmetry.", "The remaining notes are on the crystal's structure and ground state.", "In its magnetic order, a distortion strains the crystal by up to 1.8%, which is averaged out in the structure that is given.", "Its orders lie further apart than couplings of spins could put them, mostly by their fillings of the 5f orbitals, so the order is in doubt."]}, "run_times": {"this_property": ["r²SCAN+rVV10 single point with electric field gradients, 2 runs (4 atoms, spin-polarised, 800 eV cutoff): 3.5 min (4,000 k-points) and 3.7 min (8,788 k-points) on 16 vCPUs."]}}